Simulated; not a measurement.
{"formula": "Rb2NaYF6", "space_group": "Fm-3m", "property": "orbital make-up of the electronic states", "method": {"name": "r²SCAN, with Löwdin's projections of the states", "program": "our DFT code", "known_error": "In our tests on 61 crystals, our DFT code and VASP agreed within 0.05 eV on a centre and 1 point on a share nine times in ten, but another choice of orbitals often changes a share by 10 to 60% of itself, and typically moves a centre by 0.1 eV, or by 0.3 for an early metal's d and 0.7 for a metal's p."}, "notes": ["Our DFT code projects the states on free atoms' orbitals, made orthogonal by Löwdin's method, and our own script averages over energy, so counts and shares are approximate.", "A shell's centre is the mean energy of the middle 80% of its filled states, over all its element's atoms, and its marks are the means around their 10% and 90% points. Its count includes its share of the bonds, so a formally empty shell has one too.", "What a shell has below the lowest energy that is counted, as in the 2s bands of N, O and F, is left out, so its count can be short.", "Energies are from the valence-band top, and states are counted down to −12 eV, or −17 for Rb 4p. A shell may have gaps between its marks, so its centre is a mean and needn't be a level. Weight in a distant band can pull a mark far out, and the centre too.", "The shares of the highest filled and the lowest empty state are means over any states that are degenerate with them. Those within 0.3 eV can differ, since a flatter band nearby can outweigh that state.", "The d shell of Y is wide enough to take in part of the neighbours' states, so its weight in the filled states can be too high.", "These states are calculated without spin–orbit coupling, which would split Rb 4p.", "The remaining notes are on the crystal's structure and ground state.", "The gap of a halide in r²SCAN is typically 25 to 35% too narrow, by our tests."], "caution": "Some of these results are doubtful; see the notes after them.", "structure": {"cell": {"a": 8.829}, "sites": [["Rb", "8c", 0.25, 0.25, 0.25], ["Na", "4a", 0, 0, 0], ["Y", "4b", 0.5, 0.5, 0.5], ["F", "24e", 0.2554, 0, 0]], "relaxed_in": "r²SCAN", "starting_structure": "a measured one from the Crystallography Open Database"}, "values": {"filled_shells": {"Rb 4p": {"electrons_per_atom": 6.0, "centre_eV": -6.92, "lower_mark_eV": -7.0, "upper_mark_eV": -6.8}, "Y 4d": {"electrons_per_atom": 1.1, "centre_eV": -1.31, "lower_mark_eV": -2.8, "upper_mark_eV": -1.0}, "F 2p": {"electrons_per_atom": 5.7, "centre_eV": -0.68, "lower_mark_eV": -1.5, "upper_mark_eV": -0.2}}, "shares_within_0.3_eV_of_the_valence_band_top_percent": {"F 2p": 99, "the rest": 1}, "shares_within_0.3_eV_of_the_conduction_band_bottom_percent": {"F 2p": 1, "the rest": 99}, "shares_of_the_highest_filled_state_percent": {"F 2p": 100}, "shares_of_the_lowest_empty_state_percent": {"the rest": 100}}, "ground_state": {"method": "r²SCAN", "program": "our DFT code", "energy_above_hull_meV_per_atom": 3, "magnetic_order": "none"}, "notes_on_the_results": {"notes": ["The highest energy at which Rb 4p holds most of the states is −6.78 eV, and the next band begins 4.85 eV above that.", "The rest of the states lies in shells that aren't named, such as most elements' outer s, or in no orbital, as between the atoms. At the conduction-band bottom it is so large that the named shells are a poor description. Most metals' empty p shells aren't projected on, so their neighbours' counts and shares take in part of that weight."]}, "run_times": {"this_property": ["Our DFT code, r²SCAN single point with density of states (10 atoms, 5×5×5 k-mesh, 11×11×11 k-mesh for the density of states): 6 s on 16 vCPUs (AMD EPYC)."]}}